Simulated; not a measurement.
{"formula": "ZnWO4", "space_group": "P2/c", "property": "relaxed structure and ground state", "method": {"name": "revPBE", "program": "dft", "in_general": "The crystal is relaxed with density functional theory in a plane-wave PAW code, using revPBE, a GGA functional, with spin. DFT starts from a learned potential's guess (PET-MAD or PET-OMat) where that lies near the starting structure, and from the starting structure too where the guess goes far. A few collinear magnetic orders are tried wherever a moment survives, and the relaxation keeps the starting symmetry unless such an order lowers it. All this is at 0 K, for perfectly ordered crystals, without zero-point energy, spin–orbit coupling, a Hubbard U or long-range dispersion forces."}, "structure": {"cell": {"a": 4.786, "b": 5.948, "c": 4.962, "beta": 91.7}, "sites": [["Zn", "2e", 0, 0.1938, 0.25], ["W", "2f", 0.5, 0.6803, 0.25], ["O", "4g", 0.2471, 0.1328, 0.592], ["O", "4g", 0.2862, 0.3958, 0.0586]], "relaxed_in": "revPBE", "starting_structure": "a measured one from the Crystallography Open Database", "before_relaxation": {"space_group": "P2/c", "cell": {"a": 4.699, "b": 5.729, "c": 4.937, "beta": 90.61}, "sites": [["Zn", "2e", 0, 0.184, 0.25], ["W", "2f", 0.5, 0.6826, 0.25], ["O", "4g", 0.2435, 0.1223, 0.6004], ["O", "4g", 0.2831, 0.3949, 0.0637]]}}, "values": {"volume_Å3_per_atom": 11.77, "density_g_per_cm3": 7.37, "formation_energy_eV_per_atom": -1.782, "band_gap_eV": 2.92, "least_direct_gap_eV": 2.97, "magnetic_order": "none"}, "measured": ["Measured at 293 K: a = 4.699 Å, b = 5.729 Å, c = 4.937 Å and β = 90.61° (Acta Chemica Scandinavica, 1999; COD 1520641). The relaxed volume is 6.2% larger. In the measured cell, the relaxed fractional coordinates put every atom within 0.08 Å of its measured place."], "notes_on_the_results": {"notes": ["Relaxed ZnWO₄: space group P2/c, 12 atoms in the primitive cell, 11.77 Å³ per atom, 7.37 g/cm³", "Neighbours: Zn has 6 O (4 at 2.07 and 2 at 2.42 Å) [ZnO₆ octahedron, uneven bonds, angles 73 to 109°]. W has 6 O (2 at 1.81, 2 at 1.92 and 2 at 2.18 Å) [WO₆ octahedron, uneven bonds, angles 74 to 104°]. O1 has 1 W at 1.81 Å and 2 Zn at 2.07 and 2.42 Å. O2 has 2 W at 1.92 and 2.18 Å and 1 Zn at 2.07 Å. The shortest W–W distance is 3.28 Å, Zn–Zn 3.39 Å and Zn–W 3.48 Å.", "Formation energy: −1.782 eV per atom, from hcp Zn (space group P6_3/mmc), bcc W (space group Im-3m) and O₂ molecules.", "Magnetism: no moments survive from a start with parallel spins.", "Band gap (revPBE): 2.92 eV, indirect, from a point near k = (0.23, 0.5, 0.4) to the zone-boundary point k = (0, 0.5, 0). The least direct gap is 2.97 eV, at the zone-boundary point k = (0, 0.5, 0). Here k is in the reciprocal axes of the conventional cell."]}, "run_times": {"this_calculation": ["revPBE single point (12 atoms, 72 k-points, spin-polarised): 10 s on 4 vCPUs (Intel Xeon).", "revPBE relaxation, 2 runs (12 atoms, 72 k-points): 18 s (5 steps) and 38 s (14 steps) on 4 vCPUs (Intel Xeon).", "revPBE relaxation (12 atoms, 256 k-points, 2 steps): 9 s on 16 vCPUs (Intel Xeon).", "revPBE single point with band energies, 3 runs (12 atoms, 72 k-points): from 5 s (bands at 24 k-points) to 13 s (bands at 148 k-points) on 4 vCPUs (Intel Xeon), summing to 24 s.", "Together these used 8.4 vCPU-minutes."]}}